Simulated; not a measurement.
{"formula": "Ca3NiSn3", "space_group": "C2/m", "property": "Mössbauer parameters", "of": {"nucleus": "119Sn"}, "method": {"name": "r²SCAN", "program": "dft", "known_error": "In our tests its isomer shifts missed 27 measured ones by 0.12 mm/s on average, and its splittings were typically a quarter off, and too large for tin(II)."}, "notes": ["The parameters are for atoms at rest. Velocities are for the γ ray of 23.87 keV. The splitting has the sign of eQVzz, for the excited level's tabulated quadrupole moment Q of −132 mb (Stone, IAEA, INDC(NDS)-0833, 2021). A site's number counts its element's sites in the structure's order.", "The isomer shift is against CaSnO₃ or SnO₂, from the density at the nucleus by a straight line that is fitted to the measured shifts of 27 sites. How well it ranks similar crystals hasn't been tested.", "Spin–orbit coupling is left out, which can move the gradients at and beside Sn. In our tests it moved some heavy elements' by next to nothing, and Bi's in Bi₂Se₃ by over half.", "Where the asymmetry is near 1, the signs and Vzz's axis say little."], "structure": {"cell": {"a": 11.223, "b": 4.613, "c": 15.069, "beta": 110.06}, "sites": [["Ca", "4i", 0.0279, 0, 0.3876], ["Ca", "4i", 0.0946, 0, 0.917], ["Ca", "4i", 0.2444, 0, 0.2363], ["Ni", "4i", 0.2547, 0, 0.601], ["Sn", "4i", 0.3465, 0, 0.4586], ["Sn", "4i", 0.3812, 0, 0.9214], ["Sn", "4i", 0.4574, 0, 0.7537]], "relaxed_in": "r²SCAN", "starting_structure": "a calculated one from the Alexandria database"}, "values": {"sites": {"Sn1": {"isomer_shift_mm_per_s": 1.91, "quadrupole_splitting_mm_per_s": -1.4, "Vzz_1e21_V_per_m2": 15.4, "asymmetry": 0.77, "Vzz_axis": "along a"}, "Sn2": {"isomer_shift_mm_per_s": 1.97, "quadrupole_splitting_mm_per_s": 1.42, "Vzz_1e21_V_per_m2": 14.8, "asymmetry": 1.0}, "Sn3": {"isomer_shift_mm_per_s": 1.92, "quadrupole_splitting_mm_per_s": -1.53, "Vzz_1e21_V_per_m2": 18.4, "asymmetry": 0.03, "Vzz_axis": "towards a neighbouring Sn"}}, "mean_isomer_shift_mm_per_s": 1.93}, "ground_state": {"method": "r²SCAN", "program": "dft", "energy_above_hull_meV_per_atom": 0, "magnetic_order": "none"}, "notes_on_the_results": {"notes": ["At Sn2 the asymmetry is so near 1 that the quadrupole splitting and Vzz have no sign.", "By Löwdin's projections, Sn1's valence shell holds 1.48 s and 3.14 p electrons, of which the p orbital along the axis of Vzz holds 0.91 electrons, and the two across it 1.11 each on average; Sn2's valence shell holds 1.41 s and 3.19 p electrons, of which the p orbital along the axis of Vzz holds 0.87 electrons, and the two across it 1.16 each on average; Sn3's valence shell holds 1.44 s and 3.31 p electrons, of which the p orbital along the axis of Vzz holds 0.88 electrons, and the two across it 1.21 each on average. These counts move charge from anions to cations, so they compare only between sites with like neighbours, and to about 0.03 electron. In our tests such counts followed large changes of a gradient, but not always those of about 10%. In a few test crystals an s electron was worth about +3.6 mm/s of shift, and a p electron −0.4."]}, "run_times": {"this_property": ["r²SCAN single point with electric field gradients, 2 runs (14 atoms): 19 s (288 k-points) and 34 s (540 k-points) on 16 vCPUs (AMD EPYC).", "r²SCAN single point (14 atoms, 288 k-points): 19 s on 16 vCPUs (AMD EPYC).", "Together these used 19 vCPU-minutes."]}}